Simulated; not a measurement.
{"formula": "BaAgZnF6", "space_group": "C2", "property": "dielectric response", "method": {"name": "r²SCAN finite displacements for the vibrations and the Born charges, by forces and Berry phases, and HSE06 perturbation theory for the electronic permittivity, at 0 K, in its magnetic order", "program": "dft", "known_error": "In our tests of this method on magnetic insulators in which HSE06 gave a value, most of them with a U, the electronic permittivity was typically 5% from the measured one (12 crystals, whose mean errors reached 10%), and the static one typically 7% (15, many measured at room temperature, whose mean errors reached 21%), but no tested crystal had a moment on a 4d or 5d metal."}, "notes": ["Perturbation theory here doesn't take r²SCAN with spin, so the electronic permittivity is HSE06's, on the same structure.", "The indices and the reflectance, at normal incidence, hold well below the gap and above the vibrations, and the polarisability is by Clausius and Mossotti's relation. A single permittivity is a mean over directions, and the single index and the reflectance follow from the mean electronic permittivity. The principal indices are listed lowest first, and the birefringence is their spread.", "Tensors have x along a and y in the plane of a and b, and a Born tensor is that of the atom at its site's listed position, with a row for each direction of the field. An element's sites are numbered in the structure's order.", "The listed frequencies are harmonic, at Γ and transverse, with each degenerate set given once. Stability away from Γ wasn't calculated.", "The static permittivity is for a cell that keeps its shape, so it leaves out any part from a piezoelectric strain.", "The remaining notes are on the crystal's structure and ground state.", "r²SCAN can choose the wrong magnetic order, or give one to a crystal that really has none."], "caution": "Some of these results are doubtful; see the notes after them.", "structure": {"cell": {"a": 5.8, "b": 9.417, "c": 5.54, "beta": 92.41}, "sites": [["Ag", "2a", 0, 0, 0], ["Ba", "2b", 0, 0.3284, 0.5], ["Zn", "2a", 0, 0.6594, 0], ["F", "4c", 0.134, 0.827, 0.203], ["F", "4c", 0.1505, 0.5286, 0.2335], ["F", "4c", 0.197, 0.1571, 0.1901]], "relaxed_in": "r²SCAN", "starting_structure": "a calculated one from the Alexandria database"}, "values": {"static_permittivity": 9.25, "electronic_permittivity": 2.33, "ionic_permittivity": 6.92, "refractive_index": 1.53, "principal_refractive_indices": [1.456, 1.535, 1.585], "birefringence": 0.128, "reflectance_below_the_gap": 0.043, "electronic_polarisability_Å3_per_formula_unit": 11.1, "static_permittivity_tensor": [[8.84, 0, 1.73], [0, 7.97, 0], [1.73, 0, 10.9]], "electronic_permittivity_tensor": [[2.26, 0, 0.12], [0, 2.51, 0], [0.12, 0, 2.22]], "born_charges_e": [{"site": "Ag", "mean": 2.03, "tensor": [[2.01, 0, 0.23], [0, 2.45, 0], [0.24, 0, 1.61]]}, {"site": "Ba", "mean": 2.72, "tensor": [[2.44, 0, 0.15], [0, 2.68, 0], [0, 0, 3.05]]}, {"site": "Zn", "mean": 2.23, "tensor": [[2.44, 0, -0.15], [0, 2.49, 0], [0.11, 0, 1.75]]}, {"site": "F1", "mean": -1.11, "tensor": [[-1.01, 0.09, -0.37], [0.17, -1.29, 0.19], [-0.45, 0.19, -1.02]]}, {"site": "F2", "mean": -1.21, "tensor": [[-1.17, 0.02, 0.14], [0.01, -1.27, 0.41], [0.14, 0.44, -1.17]]}, {"site": "F3", "mean": -1.17, "tensor": [[-1.26, -0.25, 0.11], [-0.27, -1.25, -0.48], [0.14, -0.45, -1.01]]}], "infrared_active_frequencies_cm-1": [45, 82, 93, 95, 110, 112, 144, 150, 170, 176, 188, 188, 219, 227, 232, 255, 273, 313, 334, 374, 385, 399, 420, 432], "permittivity_that_each_adds": [2.39, 0.36, 0.87, 0.08, 0.05, 0.5, 0.37, 0.29, 0.11, 0.02, 0.02, 0.02, 0.61, 0.01, 0.13, 0.05, 0.04, 0.1, 0.35, 0.37, 0.12, 0.02, 0.01, 0.03], "other_optical_frequencies_cm-1": [], "highest_polar_longitudinal_frequency_cm-1": 476}, "ground_state": {"method": "r²SCAN", "program": "dft", "energy_above_hull_meV_per_atom": 60, "magnetic_order": "ferromagnetic", "kind_of_order_is_decided_in_this_method": false}, "notes_on_the_results": {"notes": ["Of the 6.92 that the ions add to the mean permittivity, 2.39 comes from the vibration at 45 cm⁻¹ (kinetic energy 70% F and 19% Ba), 0.87 from that at 93 cm⁻¹ (59% Ba, 27% F and 11% Ag) and 0.61 from that at 219 cm⁻¹ (90% F). The polar vibrations' mean frequency, weighted by what each adds and taken over inverse squares, is 70 cm⁻¹.", "The lowest optical vibration's kinetic energy is 70% F and 19% Ba, and the highest one's 97% F.", "Where the gap without exact exchange is narrow or closed, as it is here, HSE06's electronic permittivity can be far off.", "For comparison, the crystal was relaxed again and calculated wholly in PBEsol, with a U of 5 eV on Ag. Its volume there is 1.0% smaller. Its gap on the k-mesh is then 1.50 eV. That gives a mean electronic permittivity of 2.69 and a static one of 9.08, with the lowest vibration at 55 cm⁻¹. That relaxation, and any run in PBEsol with phonons or Berry phases, count in this record's times, but not in its values.", "The remaining notes are on the crystal's structure and ground state.", "The magnetic order is undecided, since the lowest states are too close to rank with confidence.", "The gap depends on the order: in r²SCAN and on the same k-points, another state, with opposed spins and no net moment, has a gap that is 0.05 eV wider.", "Without a U, the gap in r²SCAN of a compound with moments on an open d shell can be several times too narrow."]}, "run_times": {"this_property": ["r²SCAN finite-difference Γ-point phonons with their ground state, 2 runs (9 atoms, spin-polarised): 5.6 min (600 k-points) and 9.6 min (144 k-points) on 16 vCPUs.", "r²SCAN single point with Berry-phase polarisation, 31 runs (9 atoms, 7×7×7 k-mesh, spin-polarised): 10 to 41 s each on 16 vCPUs, summing to 13 min.", "HSE06 single point (9 atoms, 60 k-points, spin-polarised): 20 s on 16 vCPUs (AMD EPYC).", "HSE06 DFPT permittivity and Born charges with their ground state (9 atoms, 60 k-points, further k-points of its own for the field's response, spin-polarised): 4.3 min on 32 vCPUs (Intel Xeon).", "PBEsol+U single point, 5 runs (9 atoms, spin-polarised): from 7 s (32 k-points, light settings) to 32 s (256 k-points) on 4 vCPUs (AMD EPYC), summing to 73 s.", "PBEsol+U search for the lowest filling of the orbitals, 2 runs (9 atoms, 3×3×3 k-mesh, spin-polarised, light settings): 8 to 9 s each on 4 vCPUs (AMD EPYC).", "PBEsol+U relaxation (9 atoms, 60 k-points, spin-polarised, 6 steps): 22 s on 4 vCPUs (AMD EPYC).", "PBEsol+U single point with band energies, 2 runs (9 atoms, 256 k-points, spin-polarised): 17 s (bands at 66 k-points) and 21 s (bands at 127 k-points) on 16 vCPUs (AMD EPYC).", "PBEsol+U single point with band energies (9 atoms, 256 k-points, bands at 10 k-points, spin-polarised): 26 s on 4 vCPUs (AMD EPYC).", "PBEsol+U DFPT Γ-point phonons, permittivity and Born charges with their ground state (9 atoms, 5×5×5 k-mesh, further k-points of its own for the field's response, spin-polarised): 68 s on 16 vCPUs (Intel Xeon).", "Together these used 11 vCPU-hours."]}}